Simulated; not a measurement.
{"formula": "CoPt4Cu", "space_group": "P4/mmm", "property": "altermagnetism and spin splitting", "method": {"name": "r²SCAN", "program": "dft", "known_error": "Its classing of a given order agreed with a second analysis for all 137 antiferromagnets in our tests, so it is as sure as the calculated order and structure."}, "notes": ["The values leave out spin–orbit coupling.", "The remaining notes are on the crystal's structure and ground state.", "r²SCAN puts the magnetic metals Cr, Fe and Co too low in energy beside many of their compounds, so one that has been made can seem unstable, most of all where that element is among its competing phases.", "r²SCAN can give a metal moments that are too large, or that the real one lacks, and can choose the wrong order."], "values": {"is_altermagnet": false, "largest_spin_moment_within_a_sphere_μB": 2.26}, "structure": {"cell": {"a": 2.725, "c": 11.326}, "sites": [["Co", "1a", 0, 0, 0], ["Pt", "2g", 0, 0, 0.3406], ["Pt", "2h", 0.5, 0.5, 0.1574], ["Cu", "1d", 0.5, 0.5, 0.5]], "relaxed_in": "r²SCAN", "starting_structure": "a calculated one from the Alexandria database"}, "ground_state": {"method": "r²SCAN", "program": "dft", "energy_above_hull_meV_per_atom": 23, "magnetic_order": "antiferromagnetic"}, "notes_on_the_results": {"notes": ["In the calculated order, spins are parallel out to 11.24 Å, and opposed in all of the Co–Co pairs at 11.33 Å and in none at 11.56 Å. The real crystal's pattern can be another.", "It isn't an altermagnet, since a translation takes one spin's atoms to the other's, which makes the two spins' bands the same at every k-point. None of the orders that were searched is one."]}}